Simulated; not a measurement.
{"formula": "Rb2SrF4", "space_group": "Pbca", "property": "relaxed structure and formation energy", "method": {"name": "r²SCAN", "program": "dft", "known_error": "On oxides and halides in our tests, it missed measured formation enthalpies by 0.07 eV per atom and volumes by 1% on average. Its competing phases and elements may have used any of our builds. Put on one zero, their energies agreed within 0.13 meV per atom in nine of ten, but about one magnetic run in fifty ended in another state."}, "notes": ["A learned potential took the relaxation's first steps, and DFT finished it. No distortion of lower symmetry was looked for, except any that an order of spins or orbitals brings, so the crystal may be unstable against one.", "The hull is built from a list of measured and predicted phases of these elements, in the same method. Most of those were relaxed by a learned potential and then loosely by DFT, which in a few left the potential's cell as it was.", "A label such as F1 counts that element's sites, in the structure's order.", "The formation energy is relative to bcc Rb, fcc Sr (ferromagnetic in r²SCAN, unlike the real metal; the moments lower that metal by about 8 meV per Sr atom) and F₂ molecules.", "The gap of a halide in r²SCAN is typically 25 to 35% too narrow, by our tests."], "values": {"formation_energy_eV_per_atom": -3.408, "energy_above_hull_meV_per_atom": 49, "cohesive_energy_eV_per_atom": 4.38, "band_gap_eV": 6.43, "gap_is_direct": true, "least_direct_gap_eV": 6.43, "density_g_per_cm3": 3.59, "volume_Å3_per_atom": 22.08, "magnetic_order": "none", "dimensions_of_bonding": 3, "is_polar": false, "nearest_neighbours_Å": {"Sr–F": 2.39, "Rb–F": 2.7}, "neighbours": {"Rb": "6 F at 2.70 to 3.13 Å", "Sr": "6 F (2 at 2.39 and 4 at 2.40 Å) [SrF₆ octahedron]", "F1": "1 Sr at 2.39 Å and 3 Rb (1 at 2.70, 1 at 2.77 and 1 at 2.83 Å)", "F2": "2 Sr at 2.40 Å (153° apart) and 3 Rb (1 at 2.82, 1 at 3.07 and 1 at 3.13 Å)"}, "shortest_distances_of_other_pairs_Å": {"Rb–Sr": 3.72}, "lowest_mixture_of_other_formulas": [{"formula": "RbF", "space_group": "Fm-3m", "share_of_atoms": 0.571, "formation_energy_eV_per_atom": -2.87, "structure_is_from": "the Materials Project"}, {"formula": "SrF2", "space_group": "Fm-3m", "share_of_atoms": 0.429, "formation_energy_eV_per_atom": -4.24, "structure_is_from": "the Materials Project"}], "energy_above_that_mixture_meV_per_atom": 49}, "structure": {"cell": {"a": 6.572, "b": 6.649, "c": 14.15}, "sites": [["Rb", "8c", 0.0072, 0.0446, 0.3468], ["Sr", "4a", 0, 0, 0], ["F", "8c", 0.0795, 0.0367, 0.8359], ["F", "8c", 0.2064, 0.2074, 0.5275]], "relaxed_in": "r²SCAN", "before_relaxation": {"source": "a calculated one from the Alexandria database", "space_group": "Pbca", "cell": {"a": 6.664, "b": 6.751, "c": 14.258}, "sites": [["Rb", "8c", 0.0061, 0.0451, 0.3456], ["Sr", "4a", 0, 0, 0], ["F", "8c", 0.0832, 0.0379, 0.8367], ["F", "8c", 0.2083, 0.2095, 0.5298]]}}, "notes_on_the_results": {"notes": ["Through its 6 F, Sr shares corners with 4 Sr (Sr–F–Sr 153°). That count leaves out Rb.", "Another structure of this formula, one built by analogy with a form of Rb₂MgF₄, in space group I4/mmm, lies 22 meV per atom above the crystal.", "No moments survive from a start with parallel spins.", "The band gap is direct, at Γ."]}, "run_times": {"relaxation_and_ground_state": ["The learned potential PET-MAD, first guess at the structure, which DFT may not use (28 atoms): 16 s on 4 vCPUs (AMD EPYC).", "r²SCAN single point (28 atoms, 18 k-points, spin-polarised): 68 s on 4 vCPUs (Intel Xeon).", "r²SCAN single point (28 atoms, 64 k-points): 17 s on 16 vCPUs (Intel Xeon).", "r²SCAN relaxation (28 atoms, 18 k-points, 5 steps): 19 s on 16 vCPUs (Intel Xeon).", "r²SCAN single point with band energies, 2 runs (28 atoms, 18 k-points): 22 s (bands at 26 k-points) and 36 s (bands at 49 k-points) on 16 vCPUs (Intel Xeon).", "Together these used 31 vCPU-minutes."]}}